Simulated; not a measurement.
{"formula": "YPd2Sb", "space_group": "Fm-3m", "property": "vacancy", "of": {"defect": "Sb vacancy", "charge": 0}, "method": {"name": "r²SCAN supercell, relaxed in a fixed cell", "program": "dft", "known_error": "In 25 pure metals the vacancy's energy was 0.3 eV from the measured one on average and up to 1.1 eV off; no alloy or metallic compound was checked, and of magnetic compounds only two oxides, whose O vacancies were 0.3 and 0.9 eV too high."}, "notes": ["The values leave out spin–orbit coupling."], "caution": "Some of these results are doubtful; see the notes after them.", "structure": {"cell": {"a": 6.773}, "sites": [["Y", "4a", 0, 0, 0], ["Pd", "8c", 0.25, 0.25, 0.25], ["Sb", "4b", 0.5, 0.5, 0.5]], "relaxed_in": "r²SCAN", "starting_structure": "a calculated one from the Materials Cloud three-dimensional crystals database, as copied in the data set Massive Atomic Diversity"}, "values": {"formation_energy_with_its_atom_put_in_its_element_eV": null, "element_as": null, "change_of_net_moment_muB": null}, "ground_state": {"method": "r²SCAN", "program": "dft", "energy_above_hull_meV_per_atom": 120, "magnetic_order": "none"}, "notes_on_the_results": {"notes": ["Another defect let the crystal relax to a form that is 12 meV per atom lower, so the crystal is unstable at 0 K, and these numbers are for the undistorted form.", "Its energy isn't settled. One Pd lies 7.4 Å away, about as far as the supercell reaches, yet its bond to one Pd, which is 7.4 Å from the defect, goes from 3.64 to 4.07 Å. So the distortion may be that of the defect and its copies together, and a lone one's may differ. In a supercell of 48 atoms that repeats every 9.6 Å, the calculation gave 2.15 eV for the vacancy, against rhombohedral Sb (space group R-3m). A lone vacancy's energy in this crystal may be very different, so nothing here counts as a value. A learned potential (PET-OMat) finds the crystal itself ready to distort, which may be its own error, so DFT started from the undistorted crystal. Other minima weren't looked for, and one may be lower."]}, "run_times": {"this_property": ["The learned potential PET-OMat, relaxations of a supercell with a vacancy (47 atoms, 1 defect position): 31 s on 16 vCPUs (AMD EPYC).", "r²SCAN relaxation in a fixed cell, 2 runs (18 k-points): 21 s (48 atoms, 6 steps) and 38 s (47 atoms, 7 steps) on 16 vCPUs.", "r²SCAN single point, 4 runs: from 24 s (47 atoms, 18 k-points, spin-polarised) to 2.5 min (48 atoms, 144 k-points) on 16 vCPUs, summing to 5.0 min.", "r²SCAN single point, 2 runs (4 atoms): 4 s (6×6×6 k-mesh) and 7 s (12×12×12 k-mesh) on 4 vCPUs (Intel Xeon).", "Together these used 1.8 vCPU-hours.", "Its runs, timed or not, include those on the perfect crystal, but not any shared ones behind its element's energy."]}}